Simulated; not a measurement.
{"formula": "CsMgAlF6", "space_group": "Imma", "property": "spin–orbit splittings at the band edges", "method": {"name": "r²SCAN with spin–orbit coupling", "program": "dft", "known_error": "In our tests on 11 semiconductors with no atom heavier than tellurium, r²SCAN's split-off energies were typically 5% under the measured ones (in Carrier and Wei, arXiv:cond-mat/0403409), while its gaps are usually too narrow, and its spin splittings have had only one test against measurement (Sakano et al., arXiv:1205.3005)."}, "notes": ["The bands, and so the gap, were made self-consistent with spin–orbit coupling, with no atom moved.", "The crystal has an inversion, which with time reversal keeps every level twofold, so no band's spins are split.", "Coordinates of k are in the reciprocal axes of the conventional cell.", "The remaining notes are on the crystal's structure and ground state.", "The gap of a halide in r²SCAN is typically 25 to 35% too narrow, by our tests."], "structure": {"cell": {"a": 7.031, "b": 7.194, "c": 10.046}, "sites": [["Cs", "4e", 0, 0.25, 0.6246], ["Mg", "4a", 0, 0, 0], ["Al", "4c", 0.25, 0.25, 0.25], ["F", "4e", 0, 0.25, 0.3026], ["F", "4e", 0, 0.25, 0.9242], ["F", "16j", 0.2027, 0.0731, 0.1289]], "relaxed_in": "r²SCAN", "starting_structure": "a calculated one from the Materials Project"}, "values": {"r²SCAN_gap_without_the_coupling_eV": 8.06, "r²SCAN_gap_with_the_coupling_eV": 8.06, "valence_top_at": "near k = (0, 0.61, 0)", "conduction_bottom_at": "Γ", "valence_spin_splitting_meV": 0, "valence_spin_splitting_coefficient_α_eV_Å": 0, "conduction_spin_splitting_meV": 0, "conduction_spin_splitting_coefficient_α_eV_Å": 0}, "ground_state": {"method": "r²SCAN", "program": "dft", "energy_above_hull_meV_per_atom": 0, "magnetic_order": "none"}, "notes_on_the_results": {"notes": ["Without the coupling, neither edge is a threefold level that lies clear of the other bands, so no split-off energy is given."]}, "run_times": {"this_property": ["r²SCAN+SOC single point with band energies (18 atoms, 48 k-points, with a search for the band edges over many further k-points): 25 s on 16 vCPUs (Intel Xeon)."]}}